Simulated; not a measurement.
{"formula": "(C2H10N2)(C4H2O4)", "space_group": "P-1", "property": "electric field gradients and quadrupole couplings", "method": {"name": "r²SCAN+rVV10", "program": "dft", "known_error": "In our tests on 74 crystals, 83 quadrupole couplings of various elements lay typically 10% from the measured ones, and within 25% four times in five, though small ones can be far off."}, "notes": ["The gradients are for atoms at rest. Vzz is the tensor's principal value of largest size. A coupling is the size of eQVzz/h, for the isotope's tabulated quadrupole moment Q (Stone, IAEA, INDC(NDS)-0833, 2021). A site's number counts its element's sites in the structure's order.", "Our tests had no ²H, and no ¹⁴N in a molecule. Where water or a CH₃, NH₃ or NH₄ group turns, a measured coupling is an average, and can be far smaller.", "The remaining notes are on the crystal's structure and ground state.", "In a crystal of molecules, the gap in r²SCAN+rVV10 was typically 35 to 45% narrower than by G₀W₀ in our tests."], "structure": {"cell": {"a": 5.011, "b": 5.602, "c": 7.076, "alpha": 89.95, "beta": 103.52, "gamma": 100.99}, "sites": [["C", "2i", 0.1031, 0.4191, 0.0406], ["C", "2i", 0.1137, 0.0475, 0.5688], ["C", "2i", 0.3265, 0.9048, 0.6649], ["H", "2i", -0.0015, 0.2289, 0.0358], ["H", "2i", 0.1024, 0.4593, 0.3308], ["H", "2i", 0.1549, 0.2396, 0.6119], ["H", "2i", 0.262, 0.4324, 0.9566], ["H", "2i", 0.3262, 0.6868, 0.2542], ["H", "2i", 0.4133, 0.411, 0.2933], ["O", "2i", 0.2661, 0.6741, 0.6404], ["O", "2i", 0.4427, 0.9804, 0.2366], ["N", "2i", 0.2436, 0.498, 0.2444]], "relaxed_in": "r²SCAN+rVV10", "starting_structure": "a measured one from the Crystallography Open Database"}, "values": {"sites": {"C1": {"Vzz_1e21_V_per_m2": 3.14, "asymmetry": 0.36}, "C2": {"Vzz_1e21_V_per_m2": 3.31, "asymmetry": 0.45}, "C3": {"Vzz_1e21_V_per_m2": 3.65, "asymmetry": 0.26}, "H1": {"Vzz_1e21_V_per_m2": 2.67, "asymmetry": 0.06, "isotope": "2H", "quadrupole_coupling_size_MHz": 0.184, "highest_NQR_line_MHz": 0.141}, "H2": {"Vzz_1e21_V_per_m2": 2.76, "asymmetry": 0.02, "isotope": "2H", "quadrupole_coupling_size_MHz": 0.19, "highest_NQR_line_MHz": 0.144}, "H3": {"Vzz_1e21_V_per_m2": 2.79, "asymmetry": 0.03, "isotope": "2H", "quadrupole_coupling_size_MHz": 0.193, "highest_NQR_line_MHz": 0.146}, "H4": {"Vzz_1e21_V_per_m2": 2.71, "asymmetry": 0.08, "isotope": "2H", "quadrupole_coupling_size_MHz": 0.187, "highest_NQR_line_MHz": 0.144}, "H5": {"Vzz_1e21_V_per_m2": 1.96, "asymmetry": 0.06, "isotope": "2H", "quadrupole_coupling_size_MHz": 0.136, "highest_NQR_line_MHz": 0.104}, "H6": {"Vzz_1e21_V_per_m2": 2.21, "asymmetry": 0.06, "isotope": "2H", "quadrupole_coupling_size_MHz": 0.153, "highest_NQR_line_MHz": 0.117}, "O1": {"Vzz_1e21_V_per_m2": -11.6, "asymmetry": 0.72, "isotope": "17O", "quadrupole_coupling_size_MHz": 7.21, "highest_NQR_line_MHz": 2.0}, "O2": {"Vzz_1e21_V_per_m2": -13.2, "asymmetry": 0.41, "isotope": "17O", "quadrupole_coupling_size_MHz": 8.19, "highest_NQR_line_MHz": 2.38}, "N": {"Vzz_1e21_V_per_m2": 3.14, "asymmetry": 0.4, "Vzz_axis": "towards a neighbouring C", "isotope": "14N", "quadrupole_coupling_size_MHz": 1.55, "highest_NQR_line_MHz": 1.32}}}, "ground_state": {"method": "r²SCAN+rVV10", "program": "dft", "energy_above_hull_meV_per_atom": 125, "magnetic_order": "none"}, "notes_on_the_results": {"notes": ["By Löwdin's projections, N's p orbital along the axis of Vzz holds 1.25 electrons, and the two across it 1.43 each on average. These counts move charge from anions to cations, so they compare only between sites with like neighbours, and to about 0.03 electron. In our tests an imbalance of under 0.2 electron followed the gradient poorly."]}, "run_times": {"this_property": ["r²SCAN+rVV10 single point with electric field gradients (24 atoms, 224 k-points): 7 s on 16 vCPUs (AMD EPYC).", "r²SCAN+rVV10 single point (24 atoms, 224 k-points): 14 s on 16 vCPUs (AMD EPYC).", "Together these used 5.6 vCPU-minutes."]}}